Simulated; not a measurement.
{"formula": "La2GeSi", "space_group": "Amm2", "property": "orbital make-up of the electronic states", "method": {"name": "r²SCAN, with Löwdin's projections of the states", "program": "our DFT code", "known_error": "In our tests on 61 crystals, our DFT code and VASP agreed within 0.05 eV on a centre and 1 point on a share nine times in ten, but another choice of orbitals often changes a share by 10 to 60% of itself, and typically moves a centre by 0.1 eV, or by 0.3 for an early metal's d and 0.7 for a metal's p."}, "notes": ["Our DFT code projects the states on free atoms' orbitals, made orthogonal by Löwdin's method, and our own script averages over energy, so counts and shares are approximate.", "A shell's centre is the mean energy of the middle 80% of its filled states, over all its element's atoms, and its marks are the means around their 10% and 90% points. Its count includes its share of the bonds, so a formally empty shell has one too.", "Energies are from the Fermi level, and states are counted down to −12 eV, or −17 for La 5d, Ge 4s, Ge 4p and Si 3p. A shell may have gaps between its marks, so its centre is a mean and needn't be a level. Weight in a distant band can pull a mark far out, and the centre too.", "Densities of states are of both spins, and are converged to about 5%, except beside narrow peaks and in dips. Those at the Fermi level are averaged over about 0.1 eV, so beside a steep edge they take in its tail.", "The rest of the states lies in shells that aren't named, such as most elements' outer s, or in no orbital, as between the atoms. Most metals' empty p shells aren't projected on, so their neighbours' counts and shares take in part of that weight.", "The d shell of La is wide enough to take in part of the neighbours' states, so its weight in the filled states and at the Fermi level can be too high.", "The f shell of La is empty in the free atom, so its count is mixed in from other states, and its weight in the filled states and at the Fermi level depends much on the projection."], "structure": {"cell": {"a": 6.713, "b": 4.598, "c": 13.669}, "sites": [["La", "2a", 0, 0, 0], ["La", "2a", 0, 0, 0.272], ["La", "2b", 0.5, 0, 0.0976], ["La", "2b", 0.5, 0, 0.8203], ["Ge", "4c", 0.3055, 0, 0.4521], ["Si", "4c", 0.1843, 0, 0.6435]], "relaxed_in": "r²SCAN", "starting_structure": "a calculated one from the Open Quantum Materials Database"}, "values": {"filled_shells": {"La 5d": {"electrons_per_atom": 2.2, "centre_eV": -1.91, "lower_mark_eV": -6.7, "upper_mark_eV": -0.2}, "La 4f": {"electrons_per_atom": 0.1, "centre_eV": -1.53, "lower_mark_eV": -4.9, "upper_mark_eV": -0.2}, "Ge 4s": {"electrons_per_atom": 1.3, "centre_eV": -8.36, "lower_mark_eV": -9.9, "upper_mark_eV": -5.2}, "Ge 4p": {"electrons_per_atom": 2.8, "centre_eV": -2.35, "lower_mark_eV": -5.4, "upper_mark_eV": -1.0}, "Si 3p": {"electrons_per_atom": 2.8, "centre_eV": -2.41, "lower_mark_eV": -5.6, "upper_mark_eV": -1.0}}, "states_at_the_fermi_level_per_eV_per_atom": 0.67, "mean_states_per_eV_per_atom_in_ranges_from_the_fermi_level": {"−1.5 to 0 eV": 0.56, "−0.3 to 0 eV": 0.78, "0 to 0.3 eV": 0.53, "0 to 1.5 eV": 0.75}, "shares_at_the_fermi_level_percent": {"La 5d": 68, "Si 3p": 9, "Ge 4p": 9, "La 4f": 6, "the rest": 8}, "states_at_the_fermi_level_per_eV_per_atom_of_its_element": {"La 5d": 0.91, "La 4f": 0.082, "Ge 4s": 0.012, "Ge 4p": 0.23, "Si 3p": 0.23}}, "ground_state": {"method": "r²SCAN", "program": "our DFT code", "energy_above_hull_meV_per_atom": 16, "magnetic_order": "none"}, "notes_on_the_results": {"notes": ["Within 1.5 eV of the Fermi level the density of states, per eV and atom and averaged over about 0.1 eV, is highest (1.14) at +1.25 eV. Within 1.5 eV of the Fermi level it is lowest (0.32) at −0.85 eV."]}, "run_times": {"this_property": ["Our DFT code, r²SCAN single point with density of states (8 atoms, 384 k-points, 2,250-point k-mesh for the density of states): 66 s on 16 vCPUs (AMD EPYC)."]}}